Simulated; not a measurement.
{"formula": "Ca3Pa2PuP6", "space_group": "C2/m", "property": "plasma frequency and Fermi velocity", "method": {"name": "r²SCAN", "program": "The DFT code and BoltzTraP2 26.3.1", "known_error": "In our tests on 28 metals, its plasma frequencies missed the measured ones by 13% in the median and were mostly too high, most of all in the magnets Fe and FeSn, at 1.7 and 2.6 times the measured."}, "notes": ["BoltzTraP2 interpolated the bands from 222 irreducible k-points. The sums over the Fermi surface are at 300 K, without spin–orbit coupling. The plasma frequency is Drude's, unscreened. All electrons are taken to have one mean free path λ, which isn't calculated. Correlations that make electrons heavier are left out.", "In reality an actinide's 5f bands are much changed by spin–orbit coupling and by correlation, which are left out, so these figures are only a rough guide wherever those bands reach the Fermi level.", "These are the figures of the magnetic order that is given, and can change much with that order.", "The remaining notes are on the crystal's structure and ground state.", "Few compounds of Pa have been made, so a missing competing phase is likelier than usual.", "A partly filled 5f shell has several states in r²SCAN, and a calculation can end in one that is up to 0.1 eV per atom above the lowest, with another gap and another ranking of the magnetic orders. In our tests, r²SCAN's volumes for metals with moments on plutonium ran from 6% too small to 10% too large.", "The ground state's moments on plutonium are the spins alone, without the orbital moments that spin–orbit coupling brings. The real moments on plutonium, and their order, may be quite different, and in many such metals they vanish.", "DFT can miss strong correlation in the 5f bands of protactinium and plutonium, so the real states at the Fermi level may be quite different.", "r²SCAN can give a metal moments that are too large, or that the real one lacks, and can choose the wrong order."], "structure": {"cell": {"a": 7.075, "b": 12.26, "c": 7.051, "beta": 109.58}, "sites": [["Ca", "2a", 0, 0, 0], ["Ca", "4g", 0, 0.3353, 0], ["Pa", "4h", 0, 0.167, 0.5], ["Pu", "2d", 0, 0.5, 0.5], ["P", "4i", 0.2337, 0, 0.7317], ["P", "8j", 0.2484, 0.3284, 0.7307]], "relaxed_in": "r²SCAN", "starting_structure": "a calculated one from the Alexandria database"}, "values": {"plasma_frequency_eV": 1.47, "rms_fermi_velocity_1e5_m_per_s": 1.9, "resistivity_times_mean_free_path_1e-16_ohm_m2": 48.4, "lowest_plasma_frequency_eV": 1.27, "highest_plasma_frequency_eV": 1.69, "resistivity_times_mean_free_path_along_best_axis_1e-16_ohm_m2": 39.1, "resistivity_times_mean_free_path_along_worst_axis_1e-16_ohm_m2": 62.0, "spin_polarisation_of_current_percent": 11}, "ground_state": {"method": "r²SCAN", "program": "dft", "energy_above_hull_meV_per_atom": 18, "magnetic_order": "ferromagnetic"}, "notes_on_the_results": {"notes": ["The plasma frequency is 1.69 eV at 6° from the normal to the ab plane, 1.42 at 6° from a and 1.27 along b, with a root mean square of 1.47.", "The resistivity times λ is 39.1 × 10⁻¹⁶ Ω m² at 2° from the normal to the ab plane, 49.3 at 2° from a and 62.0 along b, with a harmonic mean of 48.4.", "The mean plasma frequency is 1.09 eV for the majority spin and 0.98 eV for the minority spin, which add in squares. In these sums the two spins have 0.44 and 0.11 states per eV and atom, with root-mean-square velocities of 1.58 and 2.86 × 10⁵ m/s. With one relaxation time, the current's spin polarisation is 11%, in favour of the majority spin."]}, "run_times": {"this_property": ["r²SCAN single point with band energies, 3 runs (12 atoms, 288 k-points, spin-polarised): from 4.6 min (bands at 88 k-points) to 5.2 min (bands at 222 k-points) on 16 vCPUs (Intel Xeon), summing to 15 min.", "BoltzTraP2, band interpolation and Boltzmann transport, 2 runs (12 atoms, 12 bands): 4 s (88 irreducible k-points) and 4 s (222 irreducible k-points) on 4 vCPUs (AMD EPYC).", "Together these used 3.9 vCPU-hours."]}}